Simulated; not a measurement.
{"formula": "Y2MgS4", "space_group": "Fd-3m", "property": "dielectric response", "method": {"name": "r²SCAN perturbation theory, at 0 K", "program": "dft", "known_error": "In our tests against measurements, in r²SCAN, electronic permittivities of main-group and closed-shell compounds were typically 4% too high (65 crystals), and static ones under 20 were 4% off (85, mostly measured at room temperature)."}, "notes": ["The indices and the reflectance, at normal incidence, hold well below the gap and above the vibrations, and the polarisability is by Clausius and Mossotti's relation.", "Tensors have x along a and y in the plane of a and b, and a Born tensor is that of the atom at its site's listed position, with a row for each direction of the field.", "The listed frequencies are harmonic, at Γ and transverse, with each degenerate set given once. Stability away from Γ wasn't calculated.", "The remaining notes are on the crystal's structure and ground state.", "The gap in r²SCAN is typically 20 to 30% too narrow, by our tests."], "values": {"static_permittivity": 11.8, "electronic_permittivity": 4.91, "ionic_permittivity": 6.87, "refractive_index": 2.22, "principal_refractive_indices": [2.217, 2.217, 2.217], "birefringence": 0.0, "reflectance_below_the_gap": 0.143, "electronic_polarisability_Å3_per_formula_unit": 23.4, "static_permittivity_tensor": [[11.8, 0, 0], [0, 11.8, 0], [0, 0, 11.8]], "electronic_permittivity_tensor": [[4.91, 0, 0], [0, 4.91, 0], [0, 0, 4.91]], "born_charges_e": [{"site": "Y", "mean": 3.51, "tensor": [[3.51, 0.58, 0.58], [0.58, 3.51, 0.58], [0.58, 0.58, 3.51]]}, {"site": "Mg", "mean": 2.42}, {"site": "S", "mean": -2.36, "tensor": [[-2.36, -0.08, -0.08], [-0.08, -2.36, -0.08], [-0.08, -0.08, -2.36]]}], "infrared_active_frequencies_cm-1": [122, 201, 254, 295], "permittivity_that_each_adds": [0.05, 5.16, 0.17, 1.49], "other_optical_frequencies_cm-1": [63, 118, 185, 201, 204, 214, 229, 243, 262, 309, 317, 333], "highest_polar_longitudinal_frequency_cm-1": 370}, "structure": {"origin_choice": 2, "cell": {"a": 11.141}, "sites": [["Y", "16c", 0, 0, 0], ["Mg", "8b", 0.375, 0.375, 0.375], ["S", "32e", 0.2456, 0.2456, 0.2456]], "relaxed_in": "r²SCAN", "starting_structure": "a calculated one from the Materials Project"}, "ground_state": {"method": "r²SCAN", "program": "dft", "energy_above_hull_meV_per_atom": 11, "magnetic_order": "none"}, "notes_on_the_results": {"notes": ["Of the 6.87 that the ions add to the mean permittivity, 5.16 comes from the vibration at 201 cm⁻¹ (kinetic energy 63% S and 37% Y) and 1.49 from that at 295 cm⁻¹ (68% S, 20% Mg and 12% Y). The polar vibrations' mean frequency, weighted by what each adds and taken over inverse squares, is 215 cm⁻¹.", "The lowest optical vibration's kinetic energy is 76% Y and 24% S, and the highest one's 100% S.", "The structure's symmetry forbids piezoelectricity."]}, "run_times": {"this_property": ["r²SCAN DFPT Γ-point phonons, permittivity and Born charges with their ground state (14 atoms, 4×4×4 k-mesh, further k-points of its own for the field's response): 35 s on 16 vCPUs (AMD EPYC)."]}}